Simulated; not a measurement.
{"series": "Ir(CH2CHCH2)3* → Ir(CH2CHCH2)2(CH2CCH2)* + H*, on the clean faces of conductors", "what_changes": "the face", "about": "These values are gathered from the members' own records, and the series may have further members that aren't given here. A pair of members is compared in the methods that have both. The methods disagree on it if two put it in opposite orders, each by more than any stated margin, and it's otherwise too close to tell if one is within that margin. Signs are counted likewise. A percentage is null where the mean size is within the margin. Agreement between methods doesn't show that they're right.", "quantities": [{"quantity": "the reaction's energy, in eV", "methods_and_checks": ["Plane-wave PAW DFT. rev-vdW-DF2 made the structures and vibrations, from starts that learned potentials proposed, and r²SCAN+rVV10, optB88-vdW and RPBE are single points on those structures. optB88-vdW is close kin to rev-vdW-DF2, so their agreement shows little, and RPBE has no dispersion, so it binds large fragments too weakly. A star marks what is adsorbed. Each fragment is alone in its cell on a clean face, where a film that grows is crowded and rough. Energies are electronic, with no zero-point energy unless they say so. Against 9 binding energies of H, O and small molecules on Ru, Rh and Ir, derived from measurements, the mean absolute error was 0.33 eV (29% of the mean size) in rev-vdW-DF2, 0.49 (43%) in r²SCAN+rVV10, 0.33 (29%) in optB88-vdW and 0.29 (25%) in RPBE. In rev-vdW-DF2, all of them were too strong. RPBE's error is mostly that of NH₃ and two alkanes, which it binds too weakly or not at all. In rev-vdW-DF2, 7 differences between them of over 0.2 eV (0.61 on average) were 25% off, and 100% had the right sign. So rev-vdW-DF2 missed our pass mark (0.2 eV and 25%, with differences under 50% off and 85% right in sign). Trends between faces are barely tested. No measured case had a halogen, a precursor or a large ligand, or was on Mo or a compound. In all 26 whole reactions that were checked against tabulated enthalpies (of metal halides, carbonyls and RuO₄), all four methods put the way from the gaseous precursor to the film too far uphill, by a mean 1.6 to 1.9 eV a molecule (47% to 57% of the mean size). Their spread doesn't show this error, and how it's shared among the steps is unknown."], "members": [{"member": "Ir(111)", "note": "Ir(CH2CHCH2)3* is taken as it lands from the gas, with no full bond from its Ir to the slab. A form with one may be much lower, and may be the one in which it lands on another face.", "rev-vdW-DF2": -2.81, "r²SCAN+rVV10": -3.15, "optB88-vdW": -2.63, "RPBE": -1.61}, {"member": "Ir(211)", "rev-vdW-DF2": -0.86, "r²SCAN+rVV10": -0.85, "optB88-vdW": -0.81, "RPBE": -0.82}, {"member": "IrSi(011)", "rev-vdW-DF2": -1.23, "r²SCAN+rVV10": -1.7, "optB88-vdW": -0.86, "RPBE": -0.49}], "agreement": {"margin": 0.05, "all methods but RPBE": {"on_each_member's_sign": {"agree": 3, "disagree": 0}, "on_each_pair's_order": {"agree": 2, "disagree": 0, "too_close_to_tell": 1}}, "all methods": {"on_each_member's_sign": {"agree": 3, "disagree": 0}, "on_each_pair's_order": {"agree": 2, "disagree": 1}}, "r²SCAN+rVV10 against rev-vdW-DF2": {"on_each_member's_sign": {"agree": 3, "disagree": 0}, "on_each_pair's_order": {"agree": 3, "disagree": 0}, "mean_difference": -0.267, "mean_absolute_difference_as_percent_of_the_mean_size": 16.7, "mean_absolute_difference_in_changes_between_members_as_percent_of_their_mean_size": 24.6}, "optB88-vdW against rev-vdW-DF2": {"on_each_member's_sign": {"agree": 3, "disagree": 0}, "on_each_pair's_order": {"agree": 2, "disagree": 0, "too_close_to_tell": 1}, "mean_difference": 0.2, "mean_absolute_difference_as_percent_of_the_mean_size": 12.2, "mean_absolute_difference_in_changes_between_members_as_percent_of_their_mean_size": 16.4}, "RPBE against rev-vdW-DF2": {"on_each_member's_sign": {"agree": 3, "disagree": 0}, "on_each_pair's_order": {"agree": 2, "disagree": 1}, "mean_difference": 0.66, "mean_absolute_difference_as_percent_of_the_mean_size": 40.4, "mean_absolute_difference_in_changes_between_members_as_percent_of_their_mean_size": 59.5}}}, {"quantity": "the barrier, as the rise from the reactants to the highest of them, the top and the products, in eV", "methods_and_checks": ["Plane-wave PAW DFT. rev-vdW-DF2 made the structures and vibrations, from starts that learned potentials proposed, and r²SCAN+rVV10, optB88-vdW and RPBE are single points on those structures. optB88-vdW is close kin to rev-vdW-DF2, so their agreement shows little, and RPBE has no dispersion, so it binds large fragments too weakly. A star marks what is adsorbed. Each fragment is alone in its cell on a clean face, where a film that grows is crowded and rough. Energies are electronic, with no zero-point energy unless they say so. Against 15 barriers of small molecules on Ru, Rh, Ir and NiAl, derived from measurements (three are those of functionals that match molecular beams, one of them RPBE), the mean absolute error was 0.41 eV (46% of the mean size) in rev-vdW-DF2, 0.50 (55%) in r²SCAN+rVV10, 0.35 (39%) in optB88-vdW and 0.16 (18%) in RPBE. On average rev-vdW-DF2 put the 7 from the gas 0.56 eV (77%) too low, the 5 splittings on the surface 0.29 eV (31%) too low and the 3 recombinations 0.28 eV (22%) too high. In rev-vdW-DF2, 29 differences between them of over 0.2 eV (0.87 on average) were 58% off, and 86% had the right sign. So rev-vdW-DF2 missed our pass mark (0.2 eV and 25%, with differences under 50% off and 85% right in sign). RPBE met it. Trends between faces are barely tested. No measured case had a halogen, a precursor or a large ligand, or was on Mo or a silicide. In all 26 whole reactions that were checked against tabulated enthalpies (of metal halides, carbonyls and RuO₄), all four methods put the way from the gaseous precursor to the film too far uphill, by a mean 1.6 to 1.9 eV a molecule (47% to 57% of the mean size). Their spread doesn't show this error, and how it's shared among the steps is unknown."], "members": [{"member": "Ir(111)", "note": "Ir(CH2CHCH2)3* is taken as it lands from the gas, with no full bond from its Ir to the slab. A form with one may be much lower, and may be the one in which it lands on another face.", "rev-vdW-DF2": 0.48, "r²SCAN+rVV10": 0.42, "optB88-vdW": 0.5, "RPBE": 0.49}, {"member": "Ir(211)", "rev-vdW-DF2": 1.22, "r²SCAN+rVV10": 1.19, "optB88-vdW": 1.36, "RPBE": 1.47}, {"member": "IrSi(011)", "rev-vdW-DF2": 1.31, "r²SCAN+rVV10": 1.31, "optB88-vdW": 1.42, "RPBE": 1.34}], "agreement": {"margin": 0.05, "all methods but RPBE": {"on_each_member's_sign": {"agree": 3, "disagree": 0}, "on_each_pair's_order": {"agree": 3, "disagree": 0}}, "all methods": {"on_each_member's_sign": {"agree": 3, "disagree": 0}, "on_each_pair's_order": {"agree": 2, "disagree": 1}}, "r²SCAN+rVV10 against rev-vdW-DF2": {"on_each_member's_sign": {"agree": 3, "disagree": 0}, "on_each_pair's_order": {"agree": 3, "disagree": 0}, "mean_difference": -0.03, "mean_absolute_difference_as_percent_of_the_mean_size": 3.0, "mean_absolute_difference_in_changes_between_members_as_percent_of_their_mean_size": 7.2}, "optB88-vdW against rev-vdW-DF2": {"on_each_member's_sign": {"agree": 3, "disagree": 0}, "on_each_pair's_order": {"agree": 3, "disagree": 0}, "mean_difference": 0.09, "mean_absolute_difference_as_percent_of_the_mean_size": 9.0, "mean_absolute_difference_in_changes_between_members_as_percent_of_their_mean_size": 14.5}, "RPBE against rev-vdW-DF2": {"on_each_member's_sign": {"agree": 3, "disagree": 0}, "on_each_pair's_order": {"agree": 2, "disagree": 1}, "mean_difference": 0.0967, "mean_absolute_difference_as_percent_of_the_mean_size": 9.6, "mean_absolute_difference_in_changes_between_members_as_percent_of_their_mean_size": 28.9}}}]}